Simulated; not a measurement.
{"formula": "BaSr2Te3", "space_group": "Immm", "property": "relaxed structure and formation energy", "method": {"name": "r²SCAN+rVV10", "program": "dft"}, "notes": ["A learned potential took the relaxation's first steps, and DFT finished it. No distortion of lower symmetry was looked for, except any that an order of spins or orbitals brings, so the crystal may be unstable against one.", "The values with spin–orbit coupling rest on a further run, with no atom moved. All the others leave it out.", "The hull is built from a list of measured and predicted phases of these elements, in the same method. Most of those were relaxed by a learned potential and then loosely by DFT, which in a few left the potential's cell as it was.", "A label such as Te1 counts that element's sites, in the structure's order.", "The formation energy is relative to bcc Ba, fcc Sr (ferromagnetic in r²SCAN+rVV10, unlike the real metal; the moments lower that metal by about 8 meV per Sr atom) and trigonal Te.", "The gap in r²SCAN+rVV10 is typically 20 to 30% too narrow, by our tests.", "With spin–orbit coupling a gap in r²SCAN+rVV10 is usually too narrow, so it needn't be nearer the real one than the gap without."], "values": {"formation_energy_eV_per_atom": -2.053, "energy_above_hull_meV_per_atom": 12, "cohesive_energy_eV_per_atom": 4.32, "band_gap_eV": 2.0, "gap_is_direct": false, "least_direct_gap_eV": 2.47, "density_g_per_cm3": 4.92, "volume_Å3_per_atom": 39.11, "magnetic_order": "none", "formation_energy_with_spin_orbit_eV_per_atom": -2.045, "band_gap_with_spin_orbit_eV": 1.73, "least_direct_gap_with_spin_orbit_eV": 2.31, "dimensions_of_bonding": 3, "is_polar": false, "nearest_neighbours_Å": {"Sr–Te": 3.33, "Ba–Te": 3.4}, "neighbours": {"Ba": "6 Te (2 at 3.40 and 4 at 3.46 Å) [BaTe₆ octahedron]", "Sr": "6 Te (2 at 3.33, 2 at 3.38 and 2 at 3.40 Å) [SrTe₆ octahedron]", "Te1": "4 Sr at 3.38 Å and 2 Ba at 3.40 Å", "Te2": "4 Sr (2 at 3.33 and 2 at 3.40 Å) and 2 Ba at 3.46 Å"}, "lowest_mixture_of_other_formulas": [{"formula": "SrTe", "space_group": "Fm-3m", "share_of_atoms": 0.667, "formation_energy_eV_per_atom": -2.04, "structure_is_from": "the Materials Project"}, {"formula": "BaTe", "space_group": "Fm-3m", "share_of_atoms": 0.333, "formation_energy_eV_per_atom": -2.114, "structure_is_from": "the Materials Project"}], "energy_above_that_mixture_meV_per_atom": 12}, "structure": {"cell": {"a": 4.791, "b": 6.804, "c": 14.397}, "sites": [["Ba", "2a", 0, 0, 0], ["Sr", "4i", 0, 0, 0.3342], ["Te", "2d", 0.5, 0, 0.5], ["Te", "4j", 0.5, 0, 0.1739]], "relaxed_in": "r²SCAN+rVV10", "before_relaxation": {"source": "a calculated one from the Alexandria database", "space_group": "Immm", "cell": {"a": 4.831, "b": 6.866, "c": 14.522}, "sites": [["Ba", "2a", 0, 0, 0], ["Sr", "4i", 0, 0, 0.3342], ["Te", "2d", 0.5, 0, 0.5], ["Te", "4j", 0.5, 0, 0.1742]]}}, "notes_on_the_results": {"notes": ["Through its 6 Te, Ba shares edges with 2 Ba and 10 Sr, and corners with 2 Ba (Ba–Te–Ba 180°) and 4 Sr. Through its 6 Te, Sr shares edges with 5 Ba and 7 Sr, and corners with 2 Ba and 4 Sr (Sr–Te–Sr 176 to 180°).", "Another structure of this formula, one from OQMD in space group P-3m1, lies 6 meV per atom below the crystal. That structure has a formation energy of −2.058 eV per atom and 39.0 Å³ per atom, and is listed with 6 atoms in its primitive cell. On its own mesh of k-points, that structure's gap is 2.0 eV in r²SCAN+rVV10.", "No moments survive from a start with parallel spins.", "The band gap is indirect, from Γ to the zone-boundary point k = (0, 0, 1). The least direct gap lies at a point near k = (0, 0, 0.83). Here k is in the reciprocal axes of the conventional cell."], "on_the_method": {"known_error": "On compounds with a large volume per atom in our tests, it missed measured formation enthalpies by 0.06 eV per atom and volumes by 1.7% on average. Its competing phases and elements may have used any of our builds. Put on one zero, their energies agreed within 0.13 meV per atom in nine of ten, but about one magnetic run in fifty ended in another state."}}, "run_times": {"relaxation_and_ground_state": ["The learned potential PET-MAD, first guess at the structure, which DFT may not use (6 atoms): 14 s on 4 vCPUs (AMD EPYC).", "r²SCAN+rVV10 single point, 2 runs (6 atoms): 6 s (24 k-points) and 10 s (48 k-points, spin-polarised) on 4 vCPUs (AMD EPYC).", "r²SCAN+rVV10 relaxation (6 atoms, 48 k-points, 5 steps): 18 s on 4 vCPUs (AMD EPYC).", "r²SCAN+rVV10 relaxation (6 atoms, 160 k-points, 3 steps): 7 s on 16 vCPUs (AMD EPYC).", "r²SCAN+rVV10 single point with band energies, 5 runs (6 atoms, 48 k-points): from 7 s (bands at 10 k-points) to 13 s (bands at 62 k-points) on 4 vCPUs (AMD EPYC), summing to 48 s.", "r²SCAN+rVV10+SOC single point with band energies (6 atoms, 24 k-points, bands at 11 k-points): 13 s on 4 vCPUs (AMD EPYC).", "r²SCAN+rVV10+SOC single point with band energies (6 atoms, 24 k-points, with a search for the band edges over many further k-points): 12 s on 16 vCPUs (AMD EPYC).", "Together these used 12 vCPU-minutes."]}}